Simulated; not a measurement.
{"material": "amorphous SiO₂/largely crystalline HfO₂ with an oxide layer of 75% Ce and 25% Gd", "family": "dipole layers between amorphous silica and largely crystalline hafnia", "design": {"dopant": "Ce", "codopant": "Gd", "share": 25}, "added_cations_1e14_per_cm2": {"Ce": 5.44, "Gd": 1.81}, "method": "Learned potentials made this structure. NEP89 quenched the two films, and PET-MAD relaxed them, and then, with every mass set to 25 u, melted the middle of the stack at 5000 K, held it at 3200 K for 4.5 ps, cooled it to 1400 K in 9 ps and then to 100 K, and relaxed it. r²SCAN in VASP at 420 eV (PAW, Γ point, dipole correction) then relaxed it for up to 12 steps, towards 0.12 eV/Å. Atoms tagged 0 stayed where the potentials put them, and those tagged 2 moved as one body. A threshold shift is the vacuum step of a blank, which is the same stack with a layer of HfO₂, less this stack's. The learned potential is poor for open 4f shells, so it melted Y in place of Gd, and only the DFT relaxation tells the two apart. There Gd is trivalent, with its 4f electrons held in the core, so their levels are left out of the gap. Our DFT code has no PAW file of Eu, Gd or Yb with 4f in the core, so VASP calculated these cells. The undoped ones are our DFT code's.", "check_against_measurements": "This method missed its check: for six elements, differences between mean shifts were 0.32 V off, where 0.25 was allowed and predicting no change gives 0.44. That supports a large change's direction, and not its size. The other quantities are unchecked. No measured shift was compared for Ce. Measured with Gd alone, in other stacks: about −0.35 V from a cap of unknown dose, though +0.11 V without the gate's silicon overlayer (Caraveo-Frescas et al., Applied Physics Letters, 2012).", "limits": "There is no silicon channel, gate metal or fixed charge, and the layer was put at the interface by hand. The potentials have no explicit long-range electrostatics. PET-MAD's energies favour large dipoles more than r²SCAN's do, so it probably exaggerates differences between layers. The slab's free faces can set its gap. The melt's height is fixed by an assumed volume for each oxide, which the added thickness mostly repeats.", "note": "This is one small glass. Its step scatters from glass to glass by 0.6 to 1.2 V, depending on the layer, so only the mean of many is a prediction. A state's shares are of its weight inside VASP's PAW spheres, and another division would give other shares.", "zero_of_the_shifts": "The blank only adds HfO₂ to HfO₂, which should shift nothing, yet its vacuum step lies 0.26 ± 0.05 V from that of the stack with no layer, for an unknown cause. So the zero of these shifts is unsure by about that much, and those from the blank were mostly more negative than the measured ones.", "threshold_shift_of_all_cells_V": {"mean": -0.508, "standard_error": 0.065, "cells": 121, "mean_from_the_stack_with_no_layer": -0.233}, "r2SCAN": {"vacuum_step_hafnia_less_silica_eV": -1.775, "slab_gap_eV": 1.277, "highest_filled_state_shares": {"Si": 0.0, "O": 0.9, "Hf": 0.06, "Gd": 0.0, "Ce": 0.04}, "lowest_empty_state_shares": {"Si": 0.0, "O": 0.01, "Hf": 0.0, "Gd": 0.0, "Ce": 0.99}, "threshold_shift_V": 0.302, "largest_force_left_eV_per_angstrom": 0.134, "dopants": {"Ce": {"effective_coordination_number": 4.94, "oxygen_bond_angstrom": 2.252, "share_of_its_oxygens_on_Si": 0.28, "share_of_its_oxygens_on_Hf": 0.48}, "Gd": {"effective_coordination_number": 5.58, "oxygen_bond_angstrom": 2.287, "share_of_its_oxygens_on_Si": 0.25, "share_of_its_oxygens_on_Hf": 0.42}}, "Si_O_Si_bridges": 44, "oxygens_on_one_Si": 8, "O_O_bonds": 0}, "structure_from_the_learned_potentials": {"cell_angstrom": [10.5, 10.5, 29.0], "elements": "Si Si O O O O O Si O O Si O O O Si O O O Si O O Si Si O O O O Si O O O O Si O Si O Si O Si O O O O O Si O Si Si Si O O Si Si O O O O O O Si O O O O O Si O Si Si O Si O O O O Hf O Hf Hf Hf O O O O O O Hf Hf Hf O O O Hf Hf Hf O O O O O Hf O O O O Hf Hf O O Hf O Hf O O O Hf Hf O O O Hf Hf O O Hf O Hf Hf O Hf O Hf O O O O O O O O O O O O O Gd Ce Ce O Ce O O O Ce O O O O O O Ce O O Gd Ce O O", "tags": "00011101010000001100100100011011000111101101111110000000010110110001011022212212211211211212211211212222111122221212121212111122212211111111222211111111111111111111111", "positions_angstrom": [[7.484, 8.54, 5.994], [7.099, 0.85, 5.982], [1.597, 6.34, 5.652], [1.759, 2.058, 12.593], [4.253, 3.73, 9.741], [8.474, 0.81, 10.905], [4.735, 9.194, 8.66], [1.773, 9.346, 11.278], [6.748, 2.186, 5.116], [4.333, 1.658, 13.009], [2.865, 2.581, 6.119], [6.34, 3.605, 7.226], [8.898, 7.745, 6.04], [1.711, 3.65, 5.682], [1.023, 4.974, 6.293], [5.766, 0.5, 6.882], [10.263, 5.882, 12.73], [2.448, 6.027, 12.723], [5.43, 6.338, 5.757], [4.28, 2.982, 5.479], [6.417, 2.459, 10.924], [6.027, 9.98, 8.132], [9.657, 0.68, 7.812], [10.072, 2.693, 11.267], [5.428, 6.012, 7.372], [2.886, 7.628, 7.608], [1.308, 4.886, 7.895], [9.583, 4.863, 13.86], [1.104, 6.255, 10.371], [9.919, 5.189, 6.101], [6.605, 0.464, 9.222], [8.861, 7.373, 15.231], [6.574, 5.019, 8.009], [10.076, 2.051, 8.607], [5.82, 3.424, 5.686], [1.611, 3.234, 9.814], [6.865, 0.888, 10.744], [10.286, 5.158, 15.307], [1.096, 6.498, 11.986], [6.456, 7.503, 5.328], [3.311, 1.469, 10.41], [9.874, 4.569, 9.467], [7.07, 8.876, 7.542], [1.102, 8.149, 12.179], [5.637, 3.86, 10.579], [6.544, 4.796, 9.6], [0.125, 2.098, 12.668], [3.094, 1.303, 12.046], [9.46, 10.068, 10.556], [3.097, 2.569, 7.718], [2.08, 8.963, 5.522], [1.762, 10.338, 6.353], [2.645, 7.499, 6.004], [8.332, 1.097, 7.002], [2.472, 10.2, 7.796], [7.482, 9.965, 5.182], [10.321, 6.966, 8.052], [2.53, 8.723, 10.0], [4.007, 6.961, 5.314], [0.428, 5.732, 8.997], [2.839, 10.164, 12.216], [2.395, 1.121, 5.598], [9.438, 9.989, 8.91], [10.253, 3.325, 13.721], [0.201, 0.15, 6.682], [9.241, 6.435, 6.931], [7.943, 5.784, 7.622], [10.5, 3.089, 9.77], [3.154, 8.936, 8.53], [0.578, 10.35, 10.827], [3.06, 2.717, 9.353], [5.884, 4.93, 5.03], [5.588, 4.303, 21.954], [5.59, 7.804, 21.947], [8.115, 0.81, 22.148], [10.43, 8.113, 19.931], [8.112, 7.808, 22.145], [4.331, 0.803, 23.531], [6.245, 0.907, 19.545], [9.581, 4.306, 23.543], [2.861, 7.8, 22.138], [6.868, 1.574, 14.351], [0.971, 7.654, 18.231], [0.34, 0.816, 21.95], [5.073, 5.347, 15.063], [2.68, 0.025, 16.819], [4.332, 4.301, 23.537], [4.318, 1.366, 16.845], [3.253, 6.394, 14.494], [5.621, 2.555, 23.911], [9.632, 3.258, 19.755], [0.337, 4.304, 21.96], [9.581, 7.807, 23.532], [6.739, 7.614, 19.298], [0.957, 4.177, 19.768], [3.182, 2.549, 23.966], [6.35, 7.825, 17.361], [9.584, 10.091, 15.744], [0.373, 9.558, 23.894], [9.481, 9.737, 20.255], [1.749, 9.554, 22.427], [0.339, 7.802, 21.949], [2.865, 0.806, 22.141], [3.182, 9.551, 23.952], [6.931, 5.767, 20.242], [9.991, 1.13, 19.926], [5.162, 4.712, 19.903], [3.196, 4.74, 18.966], [8.431, 6.062, 23.965], [9.584, 0.807, 23.534], [5.592, 0.814, 21.952], [1.745, 2.554, 22.44], [8.799, 7.359, 18.989], [5.62, 9.554, 23.899], [4.756, 6.7, 19.622], [6.997, 6.056, 22.436], [2.439, 0.012, 18.856], [8.113, 4.307, 22.157], [0.661, 0.809, 18.437], [3.182, 6.056, 23.962], [2.87, 6.869, 18.852], [7.0, 9.558, 22.435], [1.671, 9.377, 20.318], [5.397, 4.489, 12.043], [3.646, 8.749, 16.333], [6.492, 2.779, 20.241], [4.33, 7.801, 23.526], [1.745, 6.051, 22.439], [8.434, 9.557, 23.963], [3.962, 4.45, 16.799], [0.371, 6.058, 23.911], [6.997, 2.557, 22.442], [8.215, 1.19, 18.948], [3.578, 6.566, 16.96], [6.645, 9.48, 20.132], [4.782, 7.923, 14.647], [1.436, 6.141, 20.315], [5.641, 4.214, 18.058], [4.846, 2.919, 15.702], [3.515, 8.764, 18.401], [8.433, 2.556, 23.97], [5.621, 6.055, 23.903], [0.373, 2.553, 23.914], [2.861, 4.302, 22.154], [7.966, 4.856, 13.921], [5.481, 10.165, 13.634], [7.998, 3.624, 18.26], [6.813, 6.913, 15.456], [9.16, 2.596, 16.577], [0.782, 3.316, 16.105], [7.391, 9.349, 14.393], [10.034, 0.731, 13.276], [6.118, 10.366, 11.681], [9.425, 9.117, 13.758], [2.443, 4.746, 15.407], [4.93, 10.284, 15.79], [8.019, 5.364, 17.157], [0.434, 4.635, 17.861], [2.732, 2.782, 17.116], [2.218, 7.954, 15.185], [5.965, 3.393, 13.803], [9.04, 8.885, 11.571], [1.635, 2.444, 20.346], [9.919, 6.556, 17.013], [7.987, 0.707, 16.1], [4.202, 1.014, 18.958], [6.259, 1.378, 17.537]]}, "structure_after_r2SCAN": {"cell_angstrom": [10.5, 10.5, 29.0], "elements": "Si Si O O O O O Si O O Si O O O Si O O O Si O O Si Si O O O O Si O O O O Si O Si O Si O Si O O O O O Si O Si Si Si O O Si Si O O O O O O Si O O O O O Si O Si Si O Si O O O O Hf O Hf Hf Hf O O O O O O Hf Hf Hf O O O Hf Hf Hf O O O O O Hf O O O O Hf Hf O O Hf O Hf O O O Hf Hf O O O Hf Hf O O Hf O Hf Hf O Hf O Hf O O O O O O O O O O O O O Gd Ce Ce O Ce O O O Ce O O O O O O Ce O O Gd Ce O O", "tags": "00011101010000001100100100011011000111101101111110000000010110110001011022212212211211211212211211212222111122221212121212111122212211111111222211111111111111111111111", "positions_angstrom": [[7.484, 8.54, 5.994], [7.099, 0.85, 5.982], [1.597, 6.34, 5.652], [1.785, 2.071, 12.563], [4.256, 3.728, 9.73], [8.506, 0.865, 10.859], [4.735, 9.194, 8.66], [1.771, 9.385, 11.264], [6.748, 2.186, 5.116], [4.357, 1.731, 12.941], [2.865, 2.581, 6.119], [6.34, 3.605, 7.226], [8.898, 7.745, 6.04], [1.711, 3.65, 5.682], [1.023, 4.974, 6.293], [5.766, 0.5, 6.882], [10.308, 5.861, 12.605], [2.496, 6.131, 12.638], [5.43, 6.338, 5.757], [4.28, 2.982, 5.479], [6.424, 2.498, 10.929], [6.027, 9.98, 8.132], [9.657, 0.68, 7.812], [10.081, 2.724, 11.275], [5.428, 6.012, 7.372], [2.886, 7.628, 7.608], [1.308, 4.886, 7.895], [9.633, 4.891, 13.755], [1.156, 6.281, 10.309], [9.919, 5.189, 6.101], [6.613, 0.501, 9.19], [8.885, 7.424, 14.821], [6.574, 5.019, 8.009], [10.076, 2.051, 8.607], [5.82, 3.424, 5.686], [1.617, 3.232, 9.818], [6.896, 0.935, 10.699], [10.275, 5.281, 15.203], [1.124, 6.536, 11.907], [6.456, 7.503, 5.328], [3.319, 1.456, 10.372], [9.882, 4.578, 9.471], [7.07, 8.876, 7.542], [1.061, 8.184, 12.124], [5.636, 3.892, 10.552], [6.56, 4.813, 9.596], [0.163, 2.146, 12.663], [3.114, 1.329, 12.003], [9.466, 10.103, 10.517], [3.097, 2.569, 7.718], [2.08, 8.963, 5.522], [1.762, 10.338, 6.353], [2.645, 7.499, 6.004], [8.332, 1.097, 7.002], [2.472, 10.2, 7.796], [7.482, 9.965, 5.182], [10.321, 6.966, 8.052], [2.531, 8.749, 10.003], [4.007, 6.961, 5.314], [0.431, 5.735, 8.98], [2.847, 10.191, 12.207], [2.395, 1.121, 5.598], [9.446, 9.977, 8.892], [10.384, 3.386, 13.723], [0.201, 0.15, 6.682], [9.241, 6.435, 6.931], [7.943, 5.784, 7.622], [10.506, 3.097, 9.764], [3.154, 8.936, 8.53], [0.572, 10.398, 10.841], [3.06, 2.72, 9.335], [5.884, 4.93, 5.03], [5.555, 4.805, 21.718], [5.557, 8.305, 21.712], [8.082, 1.312, 21.912], [10.453, 8.552, 19.684], [8.079, 8.31, 21.909], [4.298, 1.305, 23.296], [6.187, 1.365, 19.395], [9.548, 4.807, 23.308], [2.828, 8.302, 21.903], [6.902, 1.662, 14.352], [1.014, 8.105, 18.01], [0.308, 1.318, 21.714], [5.091, 5.691, 14.971], [2.603, 0.439, 16.536], [4.3, 4.803, 23.301], [4.375, 1.679, 16.64], [3.216, 6.653, 14.395], [5.588, 3.057, 23.675], [9.584, 3.692, 19.549], [0.304, 4.805, 21.724], [9.548, 8.308, 23.296], [6.797, 8.092, 19.152], [0.875, 4.648, 19.61], [3.149, 3.051, 23.73], [6.51, 8.312, 17.222], [9.499, 10.004, 15.836], [0.34, 10.06, 23.658], [9.49, 10.183, 19.94], [1.716, 10.056, 22.191], [0.306, 8.304, 21.714], [2.832, 1.308, 21.905], [3.149, 10.053, 23.716], [6.941, 6.251, 20.057], [9.985, 1.575, 19.719], [5.214, 5.196, 19.683], [3.268, 5.189, 18.785], [8.398, 6.563, 23.729], [9.552, 1.309, 23.299], [5.559, 1.315, 21.716], [1.712, 3.055, 22.204], [8.842, 7.742, 18.803], [5.588, 10.056, 23.663], [4.813, 7.19, 19.341], [6.964, 6.558, 22.201], [2.384, 0.466, 18.57], [8.08, 4.808, 21.921], [0.629, 1.365, 18.171], [3.15, 6.558, 23.727], [2.907, 7.29, 18.655], [6.967, 10.06, 22.2], [1.634, 9.918, 20.083], [5.395, 4.577, 11.993], [3.449, 9.099, 16.111], [6.444, 3.272, 20.004], [4.297, 8.302, 23.291], [1.712, 6.552, 22.203], [8.401, 10.059, 23.727], [3.972, 4.799, 16.677], [0.339, 6.56, 23.675], [6.964, 3.059, 22.206], [8.169, 1.64, 18.817], [3.565, 6.949, 16.768], [6.65, 9.967, 19.94], [4.629, 8.229, 14.516], [1.432, 6.618, 20.086], [5.698, 4.678, 17.841], [4.839, 3.254, 15.544], [3.433, 9.195, 18.149], [8.4, 3.058, 23.735], [5.588, 6.557, 23.668], [0.34, 3.055, 23.678], [2.829, 4.804, 21.918], [8.028, 4.744, 13.726], [5.437, 10.229, 13.567], [7.966, 3.933, 17.99], [6.764, 7.199, 15.403], [9.104, 2.818, 16.448], [0.815, 3.512, 16.092], [7.345, 9.4, 14.387], [10.028, 0.816, 13.318], [6.189, 10.388, 11.633], [9.416, 9.181, 13.648], [2.44, 5.023, 15.335], [4.933, 10.51, 15.758], [7.992, 5.797, 16.891], [0.455, 5.026, 17.684], [2.802, 3.105, 17.045], [2.039, 8.15, 15.006], [6.058, 3.514, 13.701], [9.012, 8.912, 11.503], [1.602, 2.938, 20.126], [9.983, 6.946, 16.747], [7.995, 0.782, 16.065], [4.198, 1.343, 18.741], [6.274, 1.797, 17.374]]}, "run_times": ["melt and quench of 2 cells with the learned potential PET-MAD, 64 runs (167 atoms): 2,707 to 6,148 s each on 4 vCPUs (AMD EPYC, Intel Xeon).", "r²SCAN relaxation in VASP, 127 runs (167 atoms): 1,610 to 22,745 s each on 16 vCPUs (AMD EPYC, Intel Xeon).", "HSE06 single point in VASP, 4 runs (167 atoms): 1,684 to 2,945 s each on 16 vCPUs (AMD EPYC, Intel Xeon).", "r²SCAN relaxation in VASP, with no result as it passed its time limit: 24,004 s on 16 vCPUs (Intel Xeon)."]}